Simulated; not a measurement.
{"material": "CaAg2Ge2", "structure_type": "space group I4/mmm", "space_group": "I4/mmm (139)", "method": "Plane-wave PAW DFT, on a perfect, fully ordered crystal. r²SCAN, PBEsol and RPBE each relaxed it at 0 K within its space group, and searched its primitive cell for a lower electronic or magnetic state. Each keeps its own lattice. The main method is r²SCAN, whose lattice and moments any further method takes, with no such search. Spin–orbit coupling is left out unless it's named. Each film or square line is a flawless single crystal at 295 K, with the bulk's bands, and with walls that are assumed to scatter every electron diffusely. Grain boundaries, liners, surface states and confinement are left out, so the narrowest widths only show that model's limit. It's solved in the relaxation-time approximation, in which each state takes the transport time of the nearest patch of the Fermi surface in the bulk's full Boltzmann solution for scattering by phonons. A mean is over 192 evenly spread orientations, as for long grains in series.", "lab_check": "This model passed its lab check on elemental metals' films. With diffuse faces the main method differed from 16 measured rises in resistivity of thin single-crystal films, of 6 elemental metals and nearly all from one laboratory, by 39% on average (12 too low), where our limit for passing is 50%, and gave about half of the one magnet's. It differed from 12 less certain values by a factor of 1.5 on average. An earlier study of this model missed a stricter limit on more films. Lines are unchecked. No compound has a firm check.", "conventional_cell_by_method": {"r²SCAN": {"a_A": 4.3172, "c_A": 10.9248}, "PBEsol": {"a_A": 4.2915, "c_A": 10.7717}, "RPBE": {"a_A": 4.4335, "c_A": 11.0872}}, "primitive_cell_in_r²SCAN": {"vectors_A": [[-2.1586, 2.1586, 5.4624], [2.1586, -2.1586, 5.4624], [2.1586, 2.1586, -5.4624]], "fractional_sites": [["Ca", 0.0, 0.0, 0.0], ["Ag", 0.75, 0.25, 0.5], ["Ag", 0.25, 0.75, 0.5], ["Ge", 0.3904, 0.3904, 0.0], ["Ge", 0.6096, 0.6096, 0.0]]}, "largest_difference_from_a_fuller_solution_on_the_Cartesian_axes_at_5_to_20_nm_percent": {"r²SCAN": 2.5, "PBEsol": 2.7, "RPBE": 3.4, "r²SCAN with spin–orbit coupling": 2.5}, "widths_nm": [2, 3, 4, 5, 7, 10, 15, 20, 30, 50], "mean_resistivity_uohm_cm": {"r²SCAN": {"bulk": 12.0, "film": [46.5, 36.3, 30.8, 27.4, 23.2, 20.0, 17.3, 15.9, 14.5, 13.4], "line": [92.5, 66.1, 52.7, 44.6, 35.3, 28.2, 22.6, 19.8, 17.0, 14.9]}, "PBEsol": {"bulk": 11.2, "film": [44.1, 34.4, 29.2, 25.9, 22.0, 18.9, 16.3, 15.0, 13.6, 12.6], "line": [88.4, 63.1, 50.3, 42.5, 33.5, 26.7, 21.4, 18.7, 16.1, 14.0]}, "RPBE": {"bulk": 14.8, "film": [51.7, 40.7, 34.8, 31.1, 26.7, 23.2, 20.3, 18.9, 17.4, 16.3], "line": [98.9, 71.2, 57.3, 48.8, 39.0, 31.6, 25.8, 22.9, 20.0, 17.8]}, "r²SCAN with spin–orbit coupling": {"bulk": 12.1, "film": [46.5, 36.3, 30.9, 27.4, 23.3, 20.0, 17.4, 16.0, 14.6, 13.5], "line": [92.4, 66.0, 52.7, 44.6, 35.3, 28.2, 22.6, 19.9, 17.1, 14.9]}}, "least_and_most_of_the_orientations_tried_in_r²SCAN_uohm_cm": {"film": {"5 nm": [16.8, 33.8], "10 nm": [13.1, 23.9], "20 nm": [10.9, 18.6]}, "line": {"5 nm": [29.8, 54.4], "10 nm": [19.0, 33.8], "20 nm": [13.5, 23.4]}}, "by_top_face_in_r²SCAN_uohm_cm": {"(001), with the current along [100]": {"film": {"5 nm": 29.8, "10 nm": 22.8, "20 nm": 18.5}, "line": {"5 nm": 50.5, "10 nm": 31.9, "20 nm": 22.5}}, "(001), with the current at right angles to [100]": {"film": {"5 nm": 29.8, "10 nm": 22.8, "20 nm": 18.5}, "line": {"5 nm": 50.5, "10 nm": 31.9, "20 nm": 22.5}}, "(100), with the current along [010]": {"film": {"5 nm": 27.0, "10 nm": 20.7, "20 nm": 17.2}, "line": {"5 nm": 50.5, "10 nm": 31.9, "20 nm": 22.5}}, "(100), with the current at right angles to [010]": {"film": {"5 nm": 16.8, "10 nm": 13.1, "20 nm": 10.9}, "line": {"5 nm": 29.8, "10 nm": 19.0, "20 nm": 13.5}}, "(110), with the current along [1-10]": {"film": {"5 nm": 33.8, "10 nm": 23.9, "20 nm": 18.6}, "line": {"5 nm": 54.1, "10 nm": 33.6, "20 nm": 23.3}}, "(110), with the current at right angles to [1-10]": {"film": {"5 nm": 19.8, "10 nm": 14.3, "20 nm": 11.3}, "line": {"5 nm": 30.3, "10 nm": 19.3, "20 nm": 13.7}}, "(101), with the current along [010]": {"film": {"5 nm": 31.0, "10 nm": 22.4, "20 nm": 17.8}, "line": {"5 nm": 50.9, "10 nm": 32.2, "20 nm": 22.7}}, "(101), with the current at right angles to [010]": {"film": {"5 nm": 20.2, "10 nm": 14.9, "20 nm": 12.0}, "line": {"5 nm": 30.2, "10 nm": 19.8, "20 nm": 14.4}}, "(111), with the current along [1-10]": {"film": {"5 nm": 33.3, "10 nm": 23.6, "20 nm": 18.5}, "line": {"5 nm": 54.3, "10 nm": 33.7, "20 nm": 23.4}}, "(111), with the current at right angles to [1-10]": {"film": {"5 nm": 18.8, "10 nm": 14.0, "20 nm": 11.4}, "line": {"5 nm": 31.1, "10 nm": 19.8, "20 nm": 14.2}}}, "mean_resistivity_of_a_10_nm_line": {"range_across_methods_as_percent_of_their_mean": 17.0, "over_copper's_in_the_same_functional": {"r²SCAN": 3.47, "PBEsol": 3.33, "RPBE": 3.64, "r²SCAN with spin–orbit coupling": 3.47}}, "mean_resistivity_of_a_5_nm_line": {"range_across_methods_as_percent_of_their_mean": 14.0, "over_copper's_in_the_same_functional": {"r²SCAN": 3.07, "PBEsol": 2.96, "RPBE": 3.16, "r²SCAN with spin–orbit coupling": 3.07}}, "run_times": ["r²SCAN relaxation of the crystal, with a search for lower electronic states, in the DFT code (5 atoms): 402 s on 32 vCPUs (Intel Xeon).", "PBEsol relaxation of the crystal, with a search for lower electronic states, in the DFT code (5 atoms): 295 s on 32 vCPUs (AMD EPYC 9755).", "RPBE relaxation of the crystal, with a search for lower electronic states, in the DFT code (5 atoms): 362 s on 32 vCPUs (AMD EPYC 9755).", "r²SCAN phonons and phonon-limited resistivity, in the DFT code (5 atoms): 1,778 s on 32 vCPUs (Intel Xeon).", "PBEsol phonons and phonon-limited resistivity, in the DFT code (5 atoms): 861 s on 32 vCPUs (AMD EPYC).", "RPBE phonons and phonon-limited resistivity, in the DFT code (5 atoms): 685 s on 32 vCPUs (AMD EPYC).", "r²SCAN with spin–orbit coupling phonons and phonon-limited resistivity, in the DFT code (5 atoms): 29,216 s on 32 vCPUs (AMD EPYC 9755)."]}